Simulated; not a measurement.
{"formula": "LaAu11Zn", "space_group": "C2/m", "property": "electric field gradients and quadrupole couplings", "method": {"name": "r²SCAN", "program": "dft", "known_error": "These runs use's own PAW data, which differ from the ground state's."}, "notes": ["The gradients are for atoms at rest. Vzz is the tensor's principal value of largest size. A coupling is the size of eQVzz/h, for the isotope's tabulated quadrupole moment Q (Stone, IAEA, INDC(NDS)-0833, 2021). A site's number counts its element's sites in the structure's order.", "Spin–orbit coupling is left out, which can move the gradients at and beside Au. In our tests it moved some heavy elements' by next to nothing, and Bi's in Bi₂Se₃ by over half."], "caution": "Some of these results are doubtful; see the notes after them.", "values": {"sites": {"La": {"Vzz_1e21_V_per_m2": -0.57, "asymmetry": 0.58, "isotope": "139La", "quadrupole_coupling_size_MHz": 2.85, "highest_NQR_line_MHz": 0.589}, "Au1": {"Vzz_1e21_V_per_m2": 15.3, "asymmetry": 0.04, "Vzz_axis": "at 52° to its shortest bond (to Zn)", "isotope": "197Au", "quadrupole_coupling_size_MHz": 203, "highest_NQR_line_MHz": 101}, "Au2": {"Vzz_1e21_V_per_m2": 17.2, "asymmetry": 1.0, "isotope": "197Au", "quadrupole_coupling_size_MHz": 227, "highest_NQR_line_MHz": 131}, "Au3": {"Vzz_1e21_V_per_m2": -18.5, "asymmetry": 0.25, "Vzz_axis": "at 38° to its shortest bond (to Zn)", "isotope": "197Au", "quadrupole_coupling_size_MHz": 245, "highest_NQR_line_MHz": 124}, "Au4": {"Vzz_1e21_V_per_m2": 13.5, "asymmetry": 0.99, "isotope": "197Au", "quadrupole_coupling_size_MHz": 179, "highest_NQR_line_MHz": 103}, "Zn": {"Vzz_1e21_V_per_m2": -4.98, "asymmetry": 0.55, "isotope": "67Zn", "quadrupole_coupling_size_MHz": 14.7, "highest_NQR_line_MHz": 4.18}}}, "structure": {"cell": {"a": 5.517, "b": 13.342, "c": 7.136, "beta": 110.36}, "sites": [["La", "2a", 0, 0, 0], ["Au", "2c", 0, 0, 0.5], ["Au", "4e", 0.25, 0.25, 0], ["Au", "8j", 0.0895, 0.3945, 0.2202], ["Au", "8j", 0.1684, 0.1715, 0.3506], ["Zn", "2d", 0, 0.5, 0.5]], "relaxed_in": "r²SCAN", "starting_structure": "a calculated one from the Alexandria database"}, "ground_state": {"method": "r²SCAN", "program": "dft", "energy_above_hull_meV_per_atom": 16, "magnetic_order": "none"}, "notes_on_the_results": {"notes": ["By Löwdin's projections in the DFT code, Au1's d orbitals hold 9.73 electrons, and dxy + dx²−y² − (dxz + dyz)/2 − dz² is 0.00, with z along the axis of Vzz; Au2's d orbitals hold 9.73 electrons, and dxy + dx²−y² − (dxz + dyz)/2 − dz² is −0.01, with z along the axis of Vzz; Au3's d orbitals hold 9.74 electrons, and dxy + dx²−y² − (dxz + dyz)/2 − dz² is +0.02, with z along the axis of Vzz. These counts move charge from anions to cations, so they compare only between sites with like neighbours, and to about 0.03 electron. A positive imbalance makes Vzz more positive, but uneven p orbitals, which aren't counted, often outweigh it.", "The gradient at Au1, Au2, Au3 and Au4 is less sure than the known error says. Those of linear gold(I) were 11 to 38% too small, and those of square-planar gold(III) up to 1.9 mm/s off, most of all where the measured one is near zero.", "At La and Zn, a coarser mesh of k-points may change the gradient by up to a quarter, or by 0.04 × 10²¹ V/m² where it is small.", "Where the asymmetry is near 1, Vzz's sign and axis say little."]}, "run_times": {"this_property": ["r²SCAN single point with electric field gradients (13 atoms, 864 k-points): 39 s on 16 vCPUs (Intel Xeon).", "r²SCAN single point with electric field gradients on a coarser k-mesh as a check (13 atoms, 420 k-points): 64 s on 4 vCPUs (Intel Xeon).", "r²SCAN single point (13 atoms, 420 k-points): 30 s on 16 vCPUs (AMD EPYC).", "Together these used 23 vCPU-minutes."]}}